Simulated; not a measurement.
{"formula": "K4IO6", "space_group": "R-3c", "property": "magnetic ground state among collinear orders", "method": {"name": "r²SCAN", "program": "dft", "known_error": "On oxides and halides that come out as metals without a U in our tests, it told rightly whether a magnet has a net moment or is an antiferromagnet in 25 of 44, and gave moments to 32 of 38 that have no magnetic order. Its competing phases and elements may have used any of our builds. Put on one zero, their energies agreed within 0.13 meV per atom in nine of ten, but about one magnetic run in fifty ended in another state."}, "notes": ["The moments are spins alone, and a site's is that within a sphere whose radius is about 0.4 of its atom's shortest bond.", "The values with spin–orbit coupling rest on a further run, with no atom moved and the spins started along c. All the others leave it out.", "Without a U, r²SCAN can turn an insulating oxide or halide with moments into a metal.", "r²SCAN can give a metal moments that are too large, or that the real one lacks, and can choose the wrong order."], "caution": "Some of these results are doubtful; see the notes after them.", "structure": {"cell": {"a": 10.2, "c": 13.001}, "sites": [["K", "6a", 0, 0, 0.25], ["K", "18e", 0.3488, 0, 0.25], ["I", "6b", 0, 0, 0], ["O", "36f", 0.0167, 0.159, 0.4165]], "relaxed_in": "r²SCAN", "starting_structure": "a calculated one from the Alexandria database"}, "values": {"magnetic_order": "ferromagnetic", "kind_of_order_is_decided_in_this_method": false, "net_moment_μB_per_formula_unit": 1.0, "magnetisation_T": 0.06, "site_moments_μB": {"O": 0.15}, "spin_polarisation_at_fermi_level_percent": -100, "whole_band_gap_of_the_insulating_spin_eV": 3.37, "with_spin_orbit": {"sizes_of_spin_moments_μB": {"O": 0.15}, "net_spin_moment_μB_per_formula_unit": 1.0}, "without_it_on_the_same_k_points": {"sizes_of_spin_moments_μB": {"O": 0.15}, "net_spin_moment_μB_per_formula_unit": 1.0}, "list_of_orders": [{"order": "parallel spins", "energy_meV_per_magnetic_atom": 0}, {"order": "spins opposed in all of the O–O pairs at 3.38 Å", "energy_meV_per_magnetic_atom": 0.2}, {"order": "spins opposed in half of the O–O pairs at 3.38 Å", "energy_meV_per_magnetic_atom": 0.3}, {"order": "no moments", "energy_meV_per_magnetic_atom": 22}]}, "ground_state": {"method": "r²SCAN", "program": "dft", "energy_above_hull_meV_per_atom": 39}, "notes_on_the_results": {"notes": ["By their coarse meshes of k-points, the list's energies can be several meV off.", "The polarisation is averaged over about 0.1 eV, and is negative since it favours the minority spin.", "The magnetic order is undecided, since the lowest states are too close to rank with confidence. One of them has opposed spins and no net moment, and the values are for another.", "This is the lowest state found from 39 collinear starts. The list's distances and energies, per O, are from rougher runs with fewer k-points, on the structure relaxed from parallel spins. With the full k-points, and relaxed only where that promised a gain, the best other state lies 0.2 meV per O higher.", "The ground state's Fermi level lies about 0.2 eV below a gap of about 2.9 eV, with 2 holes between them for every 22 atoms. It is a half-metal, with its gap in the majority spin."]}}